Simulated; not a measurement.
{"formula": "Li4FeNbO6", "space_group": "C2", "property": "orbital make-up of the electronic states", "method": {"name": "r²SCAN+U (U = 2.5 eV on Fe), with Löwdin's projections of the states", "program": "our DFT code", "known_error": "In our tests on eleven compounds of Cr to Ni, VASP's U, which acts on other orbitals than our DFT code's, gave the d states 1 to 9 points more of the valence edge, in one made the lowest empty state another band's, and moved the d states' centre up by up to 0.4 eV and the anion's p down by up to 0.6 in the five where those were compared, while another choice of orbitals often changes a share by 10 to 60% of itself."}, "notes": ["Our DFT code projects the states on free atoms' orbitals, made orthogonal by Löwdin's method, and our own script averages over energy, so counts and shares are approximate.", "A shell's centre is the mean energy of the middle 80% of its filled states, over all its element's atoms, and its marks are the means around their 10% and 90% points. Its count includes its share of the bonds, so a formally empty shell has one too.", "What a shell has below the lowest energy that is counted, as in the 2s bands of N, O and F, is left out, so its count can be short.", "Energies are from the valence-band top, and states are counted down to −12 eV. A shell may have gaps between its marks, so its centre is a mean and needn't be a level. Weight in a distant band can pull a mark far out, and the centre too.", "The U lowers the filled states of the shell that it acts on and raises the empty ones, so these figures depend on its size.", "The shares of the highest filled and the lowest empty state are means over any states that are degenerate with them. Those within 0.3 eV can differ, since a flatter band nearby can outweigh that state.", "The rest of the states lies in shells that aren't named, such as most elements' outer s, or in no orbital, as between the atoms. Most metals' empty p shells aren't projected on, so their neighbours' counts and shares take in part of that weight.", "The remaining notes are on the crystal's structure and ground state.", "In our tests on oxides, the gap in r²SCAN with a U missed measured ones by 0.5 eV on average, and was about as often too wide as too narrow.", "r²SCAN+U can choose the wrong magnetic order, or give one to a crystal that really has none."], "values": {"filled_shells": {"Fe 3d": {"electrons_per_atom": 5.7, "centre_eV": -5.56, "lower_mark_eV": -6.5, "upper_mark_eV": -1.7}, "Nb 4d": {"electrons_per_atom": 2.6, "centre_eV": -4.12, "lower_mark_eV": -5.3, "upper_mark_eV": -2.4}, "O 2p": {"electrons_per_atom": 5.1, "centre_eV": -2.48, "lower_mark_eV": -4.7, "upper_mark_eV": -0.9}}, "shares_within_0.3_eV_of_the_valence_band_top_percent": {"O 2p": 79, "Fe 3d": 17, "Nb 4d": 1, "the rest": 3}, "shares_within_0.3_eV_of_the_conduction_band_bottom_percent": {"Fe 3d": 81, "O 2p": 11, "Nb 4d": 6, "the rest": 1}, "shares_of_the_highest_filled_state_percent": {"O 2p": 81, "Fe 3d": 16, "Nb 4d": 1, "the rest": 2}, "shares_of_the_lowest_empty_state_percent": {"Fe 3d": 72, "Nb 4d": 14, "O 2p": 12, "the rest": 3}}, "structure": {"cell": {"a": 5.153, "b": 8.897, "c": 5.128, "beta": 109.81}, "sites": [["Li", "2a", 0, 0, 0], ["Li", "2a", 0, 0.3173, 0], ["Li", "2a", 0, 0.6701, 0], ["Li", "2b", 0, 0.1605, 0.5], ["Fe", "2b", 0, 0.8288, 0.5], ["Nb", "2b", 0, 0.494, 0.5], ["O", "4c", 0.2257, 0.6587, 0.7358], ["O", "4c", 0.2424, 0.4867, 0.2703], ["O", "4c", 0.2501, 0.8386, 0.2673]], "relaxed_in": "r²SCAN+U (U = 2.5 eV on Fe)", "starting_structure": "a calculated one from the Open Quantum Materials Database"}, "ground_state": {"method": "r²SCAN+U", "program": "our DFT code", "energy_above_hull_meV_per_atom": 27, "magnetic_order": "antiferromagnetic"}, "run_times": {"this_property": ["Our DFT code, r²SCAN+U single point with density of states (24 atoms, 75 k-points, 924-point k-mesh for the density of states, spin-polarised): 4.1 min on 16 vCPUs (Intel Xeon)."]}}